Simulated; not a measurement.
{"formula": "ScTi2Se4", "space_group": "C2/m", "property": "orbital make-up of the electronic states", "method": {"name": "r²SCAN, with Löwdin's projections of the states", "program": "our DFT code", "known_error": "In our tests on 61 crystals, our DFT code and VASP agreed within 0.05 eV on a centre and 1 point on a share nine times in ten, but another choice of orbitals often changes a share by 10 to 60% of itself, and typically moves a centre by 0.1 eV, or by 0.3 for an early metal's d and 0.7 for a metal's p."}, "notes": ["Our DFT code projects the states on free atoms' orbitals, made orthogonal by Löwdin's method, and our own script averages over energy, so counts and shares are approximate.", "A shell's centre is the mean energy of the middle 80% of its filled states, over all its element's atoms, and its marks are the means around their 10% and 90% points. Its count includes its share of the bonds, so a formally empty shell has one too.", "Energies are from the Fermi level, and states are counted down to −17 eV. A shell may have gaps between its marks, so its centre is a mean and needn't be a level. Weight in a distant band can pull a mark far out, and the centre too.", "Densities of states are of both spins, and are converged to about 5%, except beside narrow peaks and in dips. Those at the Fermi level are averaged over about 0.1 eV, so beside a steep edge they take in its tail.", "The rest of the states lies in shells that aren't named, such as most elements' outer s, or in no orbital, as between the atoms. Most metals' empty p shells aren't projected on, so their neighbours' counts and shares take in part of that weight.", "The d shell of Sc is wide enough to take in part of the neighbours' states, so its weight in the filled states and at the Fermi level can be too high.", "These states are calculated without spin–orbit coupling, which would split Se 4p.", "The remaining notes are on the crystal's structure and ground state.", "Without a U, r²SCAN can turn an insulating sulfide or selenide with moments into a metal, as r²SCAN did GaV₄S₈ in our tests, though most such metals had no gap in HSE06 either.", "r²SCAN can give a metal moments that are too large, or that the real one lacks, and can choose the wrong order."], "values": {"filled_shells": {"Sc 3d": {"electrons_per_atom": 1.7, "centre_eV": null, "lower_mark_eV": null, "upper_mark_eV": -0.8}, "Ti 3d": {"electrons_per_atom": 2.8, "centre_eV": -2.47, "lower_mark_eV": -6.5, "upper_mark_eV": -0.4}, "Se 4p": {"electrons_per_atom": 4.7, "centre_eV": -4.02, "lower_mark_eV": -5.7, "upper_mark_eV": -2.6}}, "states_at_the_fermi_level_per_eV_per_atom": 0.31, "mean_states_per_eV_per_atom_in_ranges_from_the_fermi_level": {"−1.5 to 0 eV": 0.29, "−0.3 to 0 eV": 0.26, "0 to 0.3 eV": 0.55, "0 to 1.5 eV": 0.98}, "shares_at_the_fermi_level_percent": {"Ti 3d": 73, "Sc 3d": 16, "Se 4p": 7, "the rest": 3}, "states_at_the_fermi_level_per_eV_per_atom_of_its_element": {"Sc 3d": 0.36, "Ti 3d": 0.79, "Se 4p": 0.04}}, "structure": {"cell": {"a": 13.939, "b": 3.698, "c": 6.466, "beta": 115.81}, "sites": [["Sc", "2a", 0, 0, 0], ["Ti", "4i", 0.2561, 0, 0.2948], ["Se", "4i", 0.1184, 0, 0.4578], ["Se", "4i", 0.3617, 0, 0.0204]], "relaxed_in": "r²SCAN", "starting_structure": "a calculated one from the Alexandria database"}, "ground_state": {"method": "r²SCAN", "program": "our DFT code", "energy_above_hull_meV_per_atom": 18, "magnetic_order": "antiferromagnetic"}, "notes_on_the_results": {"notes": ["Part of Sc 3d lies far down, among the s bands, which pull its lower mark down to −9.6 eV, and can pull its centre too, which comes out at −3.75 eV, so neither is given as a value.", "Within 1.5 eV of the Fermi level the density of states, per eV and atom and averaged over about 0.1 eV, is highest (1.65) at +0.80 eV. It stays above half of that from +0.33 to +1.33 eV. Unaveraged, it is under 0.002, as in a gap or a very light band, from about −1.43 to −1.18 eV."]}, "run_times": {"this_property": ["Our DFT code, r²SCAN single point with density of states (14 atoms, 10×10×10 k-mesh, 19×19×19 k-mesh for the density of states, spin-polarised): 7.8 min on 16 vCPUs (AMD EPYC)."]}}